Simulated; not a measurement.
{"formula": "NiBi2", "space_group": "C2/m", "property": "relaxed structure and formation energy", "method": {"name": "r²SCAN", "program": "dft", "known_error": "On layered and molecular crystals in our tests, it missed measured formation enthalpies by 0.09 eV per atom on average, and without dispersion forces made volumes 4% too large."}, "notes": ["A learned potential took the relaxation's first steps, and DFT finished it. No distortion of lower symmetry was looked for, except any that an order of spins or orbitals brings, so the crystal may be unstable against one.", "The values with spin–orbit coupling rest on a further run, with no atom moved. All the others leave it out. In our tests on four compounds of Pb, formation energies lay 0.12 eV per atom below measured enthalpies on average without the coupling, and 0.03 below with it.", "The hull is built from a list of measured and predicted phases of these elements, in the same method. Most of those were relaxed by a learned potential and then loosely by DFT, which in a few left the potential's cell as it was.", "In our tests the cohesive energies of 22 transition metals missed by 0.4 eV per atom on average, and a compound carries its elements' errors in proportion.", "Without spin–orbit coupling, which lowers free atoms of Tl, Pb, Bi and Po, the cohesive energy is too high.", "The states at the Fermi level are averaged over about 0.1 eV.", "A label such as Bi1 counts that element's sites, in the structure's order.", "The measured crystal that matches it was made under high pressure, and may be only metastable at normal pressure.", "The formation energy is relative to ferromagnetic fcc Ni and rhombohedral Bi.", "A real form can lie above another if it is made at high pressure or temperature. DFT can also misrank two forms, as r²SCAN puts rutile above anatase, and hcp Co above bcc."], "structure": {"cell": {"a": 13.041, "b": 4.059, "c": 5.555, "beta": 100.13}, "sites": [["Ni", "4i", 0.2307, 0, 0.3506], ["Bi", "4i", 0.1632, 0, 0.8193], ["Bi", "4i", 0.4099, 0, 0.6897]], "relaxed_in": "r²SCAN", "before_relaxation": {"source": "a measured one from the Crystallography Open Database", "space_group": "C2/m", "cell": {"a": 12.805, "b": 4.041, "c": 5.512, "beta": 100.99}, "sites": [["Ni", "4i", 0.2312, 0, 0.3483], ["Bi", "4i", 0.1593, 0, 0.82], ["Bi", "4i", 0.4172, 0, 0.6981]]}}, "values": {"formation_energy_eV_per_atom": 0.021, "energy_above_hull_meV_per_atom": 21, "cohesive_energy_eV_per_atom": 3.05, "band_gap_eV": 0.0, "states_at_fermi_level_per_eV_per_atom": 0.46, "unenhanced_sommerfeld_coefficient_mJ_per_K2_per_mol_of_atoms": 1.09, "density_g_per_cm3": 10.94, "volume_Å3_per_atom": 24.12, "magnetic_order": "none", "formation_energy_with_spin_orbit_eV_per_atom": 0.072, "band_gap_with_spin_orbit_eV": 0.0, "states_at_fermi_level_with_spin_orbit_per_eV_per_atom": 0.48, "dimensions_of_bonding": 2, "is_polar": false, "nearest_neighbours_Å": {"Ni–Ni": 2.61, "Ni–Bi": 2.72}, "neighbours": {"Ni": "2 Ni at 2.61 Å and 7 Bi at 2.72 to 2.93 Å", "Bi1": "4 Ni (2 at 2.72, 1 at 2.89 and 1 at 2.93 Å)", "Bi2": "3 Ni (2 at 2.72 and 1 at 2.73 Å)"}, "shortest_distances_of_other_pairs_Å": {"Bi–Bi": 3.42}, "lowest_mixture_of_other_formulas": [{"formula": "Bi", "share_of_atoms": 0.667}, {"formula": "Ni", "share_of_atoms": 0.333}], "energy_above_that_mixture_meV_per_atom": 21}, "measured": ["Measured at 100 K: a = 12.805 Å, b = 4.041 Å, c = 5.512 Å and β = 100.99° (Clarke et al., Chemistry of Materials, 2019; COD 4003075). That crystal was made under high pressure. The relaxed volume is 3.4% larger. In the measured cell, the relaxed fractional coordinates put every atom within 0.10 Å of its measured place."], "notes_on_the_results": {"notes": ["The strongest bonds, judged by their lengths, form layers, and the shortest contact between those is Bi–Bi at 3.42 Å.", "Another structure of this formula, one built by analogy with a form of NiSb₂, in space group Pnnm, lies 7 meV per atom below the crystal. That structure has a formation energy of 0.015 eV per atom and 23.9 Å³ per atom, and is listed with 6 atoms in its primitive cell. On its own mesh of k-points, that structure's gap is zero in r²SCAN.", "The relaxed crystal is itself among the listed phases, one built by analogy.", "No lower state came from starting with parallel or opposed spins."]}, "run_times": {"relaxation_and_ground_state": ["The learned potential PET-OMat, first guess at the structure, which DFT may not use (6 atoms): 7 s on 4 vCPUs (Intel Xeon).", "r²SCAN single point, 9 runs: from 8 s (6 atoms, 240 k-points, light settings) to 3.4 min (12 atoms, 120 k-points, spin-polarised, light settings) on 4 vCPUs, summing to 11 min.", "r²SCAN single point, 2 runs (12 atoms, 120 k-points, spin-polarised, light settings): 16 to 30 s each on 16 vCPUs (AMD EPYC).", "r²SCAN relaxation, 3 runs (6 atoms): from 57 s (270 k-points, 8 steps) to 2.6 min (588 k-points, 7 steps) on 4 vCPUs, summing to 5.5 min.", "r²SCAN single point with band energies (6 atoms, 360 k-points, bands at 404 k-points): 9 s on 16 vCPUs (AMD EPYC).", "r²SCAN single point with density of states (6 atoms, 144 k-points, 1,152-point k-mesh for the density of states): 20 s on 4 vCPUs (AMD EPYC).", "r²SCAN+SOC single point with density of states (6 atoms, 144 k-points, 1,152-point k-mesh for the density of states): 69 s on 16 vCPUs (AMD EPYC).", "Together these used 1.7 vCPU-hours."]}}